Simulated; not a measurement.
{"property": "formation energy and charge levels of a defect in a 2D semiconductor or insulator", "host": "monolayer WS₂ (2H) under 4% biaxial tension", "formula": "WS2", "defect": "Si on a site of S", "symbol": "Si_S", "series": ["Atoms on a site of S, in monolayer WS₂ under 4% biaxial tension, with what is put in changing", "Si_S in monolayer WS₂, with the biaxial strain changing"], "method": "Plane-wave PAW DFT in our DFT code, on a free-standing monolayer that repeats only in its plane, with no symmetry and no vibrations. r²SCAN+rVV10 made 62 rough relaxations in a cell of 48 sites at one k-point, from different sites, remade bonds, random moves and net spins, and from the lowest neutral shapes among 120 relaxations in a learned potential. The search had no starts from the learned potential PET-MAD. In 3,051 other cases its starts gave a neutral form over 0.1 eV (4% of a typical gap) below the other first starts' in 1.0%, and such a form of another defect in 2.4%. That test covered only neutral states. r²SCAN+rVV10 relaxed the lowest few at each charge in the main cell of 108 sites at Γ, and HSE06, which has no dispersion here, relaxed the lowest few of those, and each charge's shape at the next. r²SCAN+rVV10 also tried HSE06's lowest. rev-vdW-DF2 relaxed only r²SCAN+rVV10's lowest, or failing that HSE06's. Each of these three functionals has its own lattice, which is strained and held. Forces were brought under 0.025 eV/Å. The charges from −2 to +2 were tried. The screened hybrid is a single point on HSE06's structure. It is r²SCAN with a share of exact exchange that follows the sheet's calculated screening, from 6% at short range to 100% at long range. Spin–orbit coupling is only in the values that name it, which are single points with any moment along the normal. Each listed charge's lowest state in the main cell was tested by our DFT code's search for lower electronic states. A charged cell is corrected to a lone defect by our own form of the dielectric-slab correction (after Komsa and others, Phys. Rev. X 4, 031044), with r²SCAN+rVV10's static polarisabilities and the far atoms' potentials.", "lab_check_and_known_error": "This kind missed its lab check for levels, sites and ionisation energies, and passed it for the type of doping. The levels were measured by tunnelling in Mo and W dichalcogenides on substrates, while these sheets are free, and are themselves uncertain by 0.1 to 0.35 eV. With spin–orbit shifts added, HSE06's one-electron levels missed 21 measured depths by 0.30 eV on average (14% of the gap, against a mark of 10%), mostly by being shallower, and ordered 87% of clearly different pairs rightly. Its charge transition levels missed 12 by 0.29 eV (15%), the screened hybrid's by 0.27 (14%), and both ordered only 55% rightly. HSE06 had the measured type of doping in 24 of 26 cases, and the site, shape or spin in 10 of 14, some of them measured on thicker crystals, and two hosts' ionisation energies missed by 3% on average. Before doubtful measurements were set aside those were 25 of 29, 10 of 15 and, for three hosts, 6%. No formation energy was checked against a measurement. In r²SCAN+rVV10, and mostly in Mo and W dichalcogenides, a cell about twice as large moved formation energies and levels by 0.02 eV on average (under 1% of the mean energy or gap), though a shallow carrier's can move by 0.2. In that functional VASP repeated 49 formation energies to 0.02 eV on average (0.7% of their mean size), and 99 levels to under 0.01 eV (0.3% of the gap). In 59 cases from across this kind, a search with three times the starts found an HSE06 state that was over 0.1 eV lower (4% of a typical gap) at 10 of 195 charges, by up to 0.85 eV, though at none in a Mo or W dichalcogenide.", "definitions": "A defect counts as named while its guests stay near their sites and no other atom leaves its own by most of a bond. Other defects of the same atoms, such as swaps, weren't searched in full. Charge transition levels are thermodynamic, between the lowest shapes and spins found at each charge, and include the weakly screened energy of charging a sheet in vacuum. Of the band gaps, only the screened hybrid's and G₀W₀'s have that energy too, so a level just beyond another method's edge (a negative depth) can be inside a free sheet's gap. The screened hybrid's depths can be a few tenths of an eV too large, as its gap is mostly wider than G₀W₀'s and lacks spin–orbit coupling. A substrate or a dielectric would narrow the gap, and make donors and acceptors shallower. A carrier spreads over the cell if its mean weight on the outer half of the atoms is over 60% of that on all. A charge that is only such a carrier isn't counted, and a method that doesn't hold a charge has no value for its levels. A defect that is positive at mid-gap acts as a donor, and one that is negative as an acceptor, while a neutral one may still be a deep trap. There two charges are given where a level lies within 0.1 eV, and a neutral defect's spread carrier counts as given up. The screening length is 2π times the in-plane polarisability. One-electron levels are Kohn–Sham eigenvalues above that method's valence band, aligned by the far atoms with no charge correction. They're among the ten bands on either side of the last filled one, less those that spread over the cell. Without spin or spin–orbit coupling each holds two electrons. HSE06's solid reservoirs have r²SCAN+rVV10's cells, which are scaled to its own minimum unless they hold layers, chains or molecules. In a limit that is rich in one of the host's elements, the monolayer sets the other's, and no further compound is considered. A method in which the monolayer is unstable against its elements has no such limits. Heights count from the bent sheet, and nearest atoms are in Å from the defect's middle, with z along the normal. Moments are Hirshfeld's. A small v is a vacancy.", "notes": ["At the charge +2, r²SCAN+rVV10 didn't hold a further hole at the defect.", "At the charge +1, r²SCAN+rVV10 didn't hold a further hole at the defect.", "In HSE06 the level to the charge -2 lies well inside the conduction band, and isn't listed."], "host_values": {"lattice_constants_Å": {"HSE06": [3.285], "r²SCAN+rVV10": [3.297], "rev-vdW-DF2": [3.3]}, "bonds_in_HSE06_Å": {"W–S": [2.43]}, "band_gap_eV": {"HSE06": 1.38, "screened hybrid": 1.91, "r²SCAN+rVV10": 1.02, "rev-vdW-DF2": 1.01, "r²SCAN+rVV10 with spin–orbit coupling": 0.99}, "valence_band_from_the_vacuum_eV": {"HSE06": -5.89, "screened hybrid": -6.17, "r²SCAN+rVV10": -5.69, "rev-vdW-DF2": -5.74, "r²SCAN+rVV10 with spin–orbit coupling": -5.67}, "static_screening_length_in_r²SCAN+rVV10_Å": 41.2, "formation_energy_eV_per_formula_unit": {"HSE06": -2.58, "r²SCAN+rVV10": -2.39, "rev-vdW-DF2": -2.34}}, "formation_energy_when_neutral_eV": {"from diamond-structure Si and α-S": {"HSE06": 3.24, "r²SCAN+rVV10": 3.28, "rev-vdW-DF2": 3.13}, "on the two limits": "They are lower bounds, since a guest's own compounds with the host's elements may form first, which can raise them by several eV.", "W-rich, with Si from diamond-structure Si": {"HSE06": 1.95, "r²SCAN+rVV10": 2.08, "rev-vdW-DF2": 1.96}, "S-rich, with Si from diamond-structure Si": {"HSE06": 3.24, "r²SCAN+rVV10": 3.28, "rev-vdW-DF2": 3.13}}, "charge_with_the_Fermi_level_at_mid_gap": {"HSE06": "0", "screened hybrid": "0", "r²SCAN+rVV10": "0", "rev-vdW-DF2": "0"}, "charges_stable_within_the_gap": {"HSE06": [0, -1], "screened hybrid": [0, -1]}, "charge_transition_levels": [{"transition": "(0/-1)", "from_the_vacuum_eV": {"HSE06": -4.82, "screened hybrid": -4.89, "r²SCAN+rVV10": -4.85, "rev-vdW-DF2": -4.84, "r²SCAN+rVV10 with spin–orbit coupling": -4.84}, "above_the_valence_band_eV": {"HSE06": 1.07, "screened hybrid": 1.28, "r²SCAN+rVV10": 0.84, "rev-vdW-DF2": 0.9, "r²SCAN+rVV10 with spin–orbit coupling": 0.83}, "below_the_conduction_band_eV": {"HSE06": 0.31, "screened hybrid": 0.63, "r²SCAN+rVV10": 0.18, "rev-vdW-DF2": 0.11, "r²SCAN+rVV10 with spin–orbit coupling": 0.15}}], "agreement_of_the_methods": "HSE06, r²SCAN+rVV10 and rev-vdW-DF2 agree on the sign of the formation energy from the elements, and span 0.15 eV, or 5% of the largest. HSE06, screened hybrid, r²SCAN+rVV10 and rev-vdW-DF2 agree on its charge at mid-gap. From the vacuum, the 4 functionals' (0/-1) levels span 0.07 eV, or 5% of HSE06's gap.", "states": [{"charge": 0, "method": "HSE06", "net_spin_μB": 0, "structure": "One Si lies 0.38 Å inwards from a site of S, with 3 W at 2.42 Å and 1 S at 2.44 Å.", "Bader_charges_e": ["Si +0.40"], "one_electron_levels_in_the_gap_eV": {"HSE06": [], "r²SCAN+rVV10 with spin–orbit coupling": []}, "nearest_atoms": ["Si 0.00 0.00 1.16", "W 0.00 -2.12 -0.01", "W 1.83 1.06 -0.01", "W -1.84 1.06 0.00", "S 0.00 0.00 -1.28", "S -1.69 2.90 1.53", "S -3.36 0.01 1.53", "S 1.67 -2.91 1.53", "S 3.35 0.01 1.53", "S 1.69 2.90 1.53", "S -1.67 -2.91 1.53"]}, {"charge": -1, "method": "HSE06", "net_spin_μB": 1, "structure": "One Si lies on a site of S, with 3 W at 2.49 Å.", "largest_moments_μB": ["Si 0.61", "W 0.06", "W 0.06", "W 0.06"], "Bader_charges_e": ["Si +0.16"], "one_electron_levels_in_the_gap_eV": {"HSE06": ["0.14: up, filled, 51% on W, 30% on S, 19% on Si"], "r²SCAN+rVV10 with spin–orbit coupling": ["0.16: filled"]}, "charge_correction_eV": 0.71, "nearest_atoms": ["Si 0.00 0.00 1.52", "W 0.00 -1.97 -0.01", "W -1.70 0.98 -0.02", "W 1.70 0.98 -0.01", "S 0.00 0.00 -1.46", "S 1.65 -2.86 1.52", "S 3.30 0.00 1.52", "S -1.65 2.86 1.52", "S 1.65 2.86 1.52", "S -3.30 0.00 1.52", "S -1.65 -2.86 1.52"]}], "run_times": ["r²SCAN+rVV10 single point in our DFT code (48 atoms): 14 s on 4 vCPUs (AMD EPYC).", "r²SCAN+rVV10 rough relaxations of the search, up to eight in turn, in our DFT code, 17 runs (48 atoms): 32 to 1,067 s each on 4 vCPUs (AMD EPYC 9755).", "relaxations with a learned potential, and not DFT (48 atoms): 5 s on one shared H100.", "r²SCAN+rVV10 single point in our DFT code, 5 runs (108 atoms): 31 to 121 s each on 16 vCPUs (AMD EPYC, AMD EPYC 9755, Intel Xeon, Intel Xeon 6975P-C, Intel Xeon Platinum 8488C).", "r²SCAN+rVV10 relaxation in our DFT code, 7 runs (108 atoms): 68 to 274 s each on 16 vCPUs (AMD EPYC 9755, Intel Xeon 6975P-C).", "HSE06 single point in our DFT code (108 atoms): 100 s on 16 vCPUs (AMD EPYC).", "HSE06 relaxation in our DFT code, 7 runs (108 atoms): 13 to 24 s each on one H100.", "HSE06 search for a lower electronic state in our DFT code, 3 runs (108 atoms): 30 to 47 s each on one H100.", "r²SCAN+rVV10 search for a lower electronic state in our DFT code, 3 runs (108 atoms): 259 to 440 s each on 16 vCPUs (AMD EPYC 9755, Intel Xeon 6975P-C).", "screened hybrid single point in our DFT code (108 atoms): 735 s on 16 vCPUs (AMD EPYC).", "screened hybrid single point with a search for a lower electronic state in our DFT code, 3 runs (108 atoms): 31 to 65 s each on one H100.", "rev-vdW-DF2 single point in our DFT code (108 atoms): 43 s on 16 vCPUs (Intel Xeon).", "rev-vdW-DF2 relaxation with a search for a lower electronic state in our DFT code, 3 runs (108 atoms): 78 to 190 s each on 16 vCPUs (AMD EPYC 9755, Intel Xeon 6975P-C).", "r²SCAN+rVV10 spin–orbit single point in our DFT code (108 atoms): 14 s on one H100.", "r²SCAN+rVV10 spin–orbit single point with a search for a lower electronic state in our DFT code, 3 runs (108 atoms): 15 to 26 s each on one H100."]}